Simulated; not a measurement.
{"formula": "SrB6", "space_group": "Pm-3m", "property": "electric field gradients and quadrupole couplings", "method": {"name": "r²SCAN", "program": "dft", "known_error": "In our tests on 74 crystals, 83 quadrupole couplings of various elements lay typically 10% from the measured ones, and within 25% four times in five, though small ones can be far off."}, "notes": ["The gradients are for atoms at rest. Vzz is the tensor's principal value of largest size. A coupling is the size of eQVzz/h, for the isotope's tabulated quadrupole moment Q (Stone, IAEA, INDC(NDS)-0833, 2021)."], "caution": "The crystal's structure or ground state is in some doubt; see the notes after the results.", "values": {"sites": {"Sr": {"Vzz_1e21_V_per_m2": 0.0}, "B": {"Vzz_1e21_V_per_m2": -1.09, "asymmetry": 0.0, "Vzz_axis": "along ⟨100⟩ (towards a neighbouring B)", "isotope": "11B", "quadrupole_coupling_size_MHz": 1.07, "highest_NQR_line_MHz": 0.534}}}, "structure": {"cell": {"a": 4.189}, "sites": [["Sr", "1a", 0, 0, 0], ["B", "6f", 0.2035, 0.5, 0.5]], "relaxed_in": "r²SCAN", "starting_structure": "a measured one from the Crystallography Open Database"}, "ground_state": {"method": "r²SCAN", "program": "dft", "energy_above_hull_meV_per_atom": 0, "magnetic_order": "none"}, "notes_on_the_results": {"notes": ["By Löwdin's projections, B's p orbital along the axis of Vzz holds 0.92 electrons, and the two across it 0.77 each on average. These counts move charge from anions to cations, so they compare only between sites with like neighbours, and to about 0.03 electron. So small an imbalance says little about the gradient.", "The remaining notes are on the crystal's structure and ground state.", "The ground state's bands, in r²SCAN, touch or overlap only slightly, and that functional can close a real gap."]}, "run_times": {"this_property": ["r²SCAN single point with electric field gradients (7 atoms, 500 k-points): 2 s on 4 vCPUs (AMD EPYC).", "r²SCAN single point (7 atoms, 500 k-points): 3 s on 4 vCPUs (Intel Xeon).", "Together these used 20 vCPU-seconds."]}}